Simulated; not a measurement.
{"formula": "Cu5ScS4", "space_group": "Immm", "property": "electric field gradients and quadrupole couplings", "method": {"name": "r²SCAN", "program": "dft", "known_error": "In our tests on 74 crystals, 83 quadrupole couplings of various elements lay typically 10% from the measured ones, and within 25% four times in five, though small ones can be far off."}, "notes": ["The gradients are for atoms at rest. Vzz is the tensor's principal value of largest size. A coupling is the size of eQVzz/h, for the isotope's tabulated quadrupole moment Q (Stone, IAEA, INDC(NDS)-0833, 2021). A site's number counts its element's sites in the structure's order.", "The remaining notes are on the crystal's structure and ground state.", "r²SCAN puts Cu's and Ag's filled d levels too high, so such a compound's gap is typically 0.6 to 1.1 eV too narrow, and can close."], "caution": "Some of these results are doubtful; see the notes after them.", "structure": {"cell": {"a": 3.73, "b": 6.817, "c": 12.391}, "sites": [["Cu", "2a", 0, 0, 0], ["Cu", "8l", 0, 0.2122, 0.3185], ["Sc", "2d", 0.5, 0, 0.5], ["S", "4h", 0, 0.2693, 0.5], ["S", "4j", 0.5, 0, 0.2846]], "relaxed_in": "r²SCAN", "starting_structure": "a calculated one from the Alexandria database"}, "values": {"sites": {"Cu1": {"Vzz_1e21_V_per_m2": 7.56, "asymmetry": 0.06, "Vzz_axis": "along c", "isotope": "63Cu", "quadrupole_coupling_size_MHz": 40.2, "highest_NQR_line_MHz": 20.1}, "Cu2": {"Vzz_1e21_V_per_m2": 1.04, "asymmetry": 0.8, "Vzz_axis": "along a", "isotope": "63Cu", "quadrupole_coupling_size_MHz": 5.55, "highest_NQR_line_MHz": 3.06}, "Sc": {"Vzz_1e21_V_per_m2": 0.58, "asymmetry": 0.97, "isotope": "45Sc", "quadrupole_coupling_size_MHz": 3.08, "highest_NQR_line_MHz": 0.594}, "S1": {"Vzz_1e21_V_per_m2": -3.97, "asymmetry": 0.4, "isotope": "33S", "quadrupole_coupling_size_MHz": 6.66, "highest_NQR_line_MHz": 3.42}, "S2": {"Vzz_1e21_V_per_m2": -5.77, "asymmetry": 0.78, "isotope": "33S", "quadrupole_coupling_size_MHz": 9.69, "highest_NQR_line_MHz": 5.31}}}, "ground_state": {"method": "r²SCAN", "program": "dft", "energy_above_hull_meV_per_atom": 97, "magnetic_order": "none"}, "notes_on_the_results": {"notes": ["By Löwdin's projections, Cu1's d orbitals hold 9.84 electrons, and dxy + dx²−y² − (dxz + dyz)/2 − dz² is −0.05, with z along the axis of Vzz; Cu2's d orbitals hold 9.81 electrons, and dxy + dx²−y² − (dxz + dyz)/2 − dz² is −0.01, with z along the axis of Vzz. These counts move charge from anions to cations, so they compare only between sites with like neighbours, and to about 0.03 electron. A positive imbalance makes Vzz more positive, but uneven p orbitals, which aren't counted, often outweigh it.", "Where the asymmetry is near 1, Vzz's sign and axis say little."]}, "run_times": {"this_property": ["r²SCAN single point with electric field gradients (10 atoms, 240 k-points): 12 s on 4 vCPUs (AMD EPYC).", "r²SCAN single point (10 atoms, 240 k-points): 19 s on 4 vCPUs (AMD EPYC).", "Together these used 2.1 vCPU-minutes."]}}